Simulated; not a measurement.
{"what": "The least recoil energy that knocks H off a surface, as in sputtering and in the ion step of plasma atomic layer etching", "surface": "Si₀.₅Ge₀.₅(100)-(2×1), with one H on each dimer atom, then modified (added HCl: 3 in the cell, or 2.4 per nm²)", "kick": "It's given to the H atom, along the outward normal.", "series": "Other records change the material, its ending, the modifier, its coverage, the kicked atoms or the angle.", "method": "Born–Oppenheimer molecular dynamics in plane-wave PAW DFT, with r²SCAN in VASP, a cutoff of 400 eV and no dipole correction. It has a shifted 2×2 mesh, Gaussian smearing of 0.08 eV, whose free energy it follows, and the PAW files Cl, Ge, H and Si.", "search": "The kicked atoms are given one common velocity, and the rest start still, at 0 K. Velocity Verlet moves them on VASP's forces, with no thermostat and a time step that keeps each move under about 0.1 Å. As bonds stretch, the electrons are solved again from spin-polarised starts, and a lower state is taken. A trial near the threshold then goes back to about where that state became the lower. The energy that it still gains is added to the outward motion of the kicked atoms and their ligands. A trial ends once the leading atom has turned back, or has come clear, with whatever it carries, by 2.5 Å more than the covalent radii's sum and at least 4 Å, or by 0.8 Å less once it's over the whole slab and pulled by under 0.2 eV/Å. One that does neither in 1.6 ps or 700 steps, or that nears the slab's next image, counts as not leaving. One that is clear counts as leaving if it has energy to spare. That is its kinetic energy along the normal, less the binding that remains and the numerical drift of the total energy, of which a hot molecule, or one with atoms that weren't kicked, is charged only its rise's share. The binding comes from the slab and the fragment calculated apart, each neutral and as it stands. Kicks are tried until one that takes it off and one that doesn't lie within 6%. That assumes that a stronger kick never does less, which can fail where the atom runs into others or can take them with it. Where that seemed likely, a weaker kick was tried too.", "limits": "This is one site and one direction, and counts only the first flight. What leaves is taken to be neutral, and the electrons stay in their lowest state that was found. Their total spin is free to change, which a real flight may be too quick for, and would then cost more. There are no vibrations, which would spread the threshold, and no spin–orbit coupling, which would lower it for a heavy open-shell atom. It isn't the ion energy at which sputtering begins, since an ion passes on only part of its energy, and that has to be turned outwards.", "check_against_measurements": "Three thresholds in r²SCAN were checked against electron-beam damage. A threshold's largest part is the energy to free an atom, which was checked by 24 elements' cohesive energies, without zero-point or spin–orbit terms. In r²SCAN those are a mean of 0.36 eV (6%) off, and the differences between elements 0.51 eV (25%), of which 94% have the right sign. The three thresholds meet the marks that were set beforehand, and those differences miss theirs, of 20%. Neither check has a surface of this sort, so it's unchecked.", "slab": "Cl₃Ge₂₈H₂₇Si₂₈, over 122 Å². The slab was cut from the bulk crystal, with 7 atomic layers and an H-capped back. The lowest 2 layers and their H are held. Of the surface before its modification: The alloy is one random arrangement, with each layer half Ge and every dimer Si–Ge, whereas Ge gathers at a real face. The modified layer is the lowest, in r²SCAN+rVV10 in our DFT code, of those that learned potentials proposed after 4,885 trial structures. A plasma leaves a layer that is less ordered, and often thicker. Its lattice is r²SCAN+rVV10's, from our DFT code. Its free atoms were relaxed in r²SCAN in VASP, to a largest force of 0.04 eV/Å.", "threshold_in_r²SCAN": {"eV": 3.24, "between_eV": [3.149, 3.322], "found": "as the middle of those two kicks, to within 2.7%", "the_H_leaves_just_above_it_as": "H", "ratio_to_the_frozen_removal_energy": 1.02}, "the_kicked_atoms": {"about": "In r²SCAN, before the kick. Bonds are judged by distance, up to 1.25 times the covalent radii's sum, but none is counted between a compound's cations, and only one for an H on a non-metal. Bader's charges scatter by about 0.1 e between like atoms, and divide a bond between the host's own atoms unreliably.", "kicked_mass_Da": 1.0, "depth_of_the_H_under_the_highest_atom_Å": 1.84, "bonds_to_the_rest_Å": {"H–Ge": [1.54]}, "Bader_charges_e": {"the_kicked_H": -0.27, "mean_of_the_atoms_that_hold_it": {"Ge": 0.1}}, "the_slab's_gap_on_these_k_points_eV": 1.84}, "frozen_removal_energy": {"about": "The energy to take the kicked atoms far away with every atom frozen, theirs and the slab's, as single points on the r²SCAN structure. The slab and the free atoms are each neutral, and each the lowest that a few starting spins led to. The other methods start from r²SCAN's electronic states, and only rVV10 has long-range dispersion. Nothing relaxes, so it's more than a desorption energy.", "eV": {"r²SCAN": 3.17, "r²SCAN+rVV10": 3.19, "PBEsol": 3.17, "RPBE": 2.95, "HSE06": 3.15}, "the_methods": "agree that it costs energy", "spread_eV": 0.24, "spread_%_of_r²SCAN's": 7.5, "moments_in_r²SCAN_μB": {"free H": 1, "the slab that is left": 1.0}}, "trials_in_r²SCAN": [{"kick_eV": 3.149, "outcome": "the H turned back", "after_fs": 50, "steps_calculated": 38, "highest_rise_Å": 2.26, "gained_by_changes_of_spin_state_eV": 0.02, "drift_of_the_total_energy_%_of_the_kick": -0.1}, {"kick_eV": 3.322, "outcome": "H leaves", "after_fs": 31, "steps_calculated": 34, "highest_rise_Å": 2.85, "kinetic_energy_along_the_normal_eV": 0.12, "binding_that_remains_eV": 0.03, "spare_eV": 0.09, "gained_by_changes_of_spin_state_eV": 0.03, "drift_of_the_total_energy_%_of_the_kick": 0.2}, {"kick_eV": 4.742, "outcome": "H leaves", "after_fs": 14, "steps_calculated": 32, "highest_rise_Å": 2.84, "kinetic_energy_along_the_normal_eV": 1.57, "binding_that_remains_eV": 0.03, "spare_eV": 1.53, "gained_by_changes_of_spin_state_eV": 0.03, "drift_of_the_total_energy_%_of_the_kick": 0.1}], "the_slowest_flight_that_left": {"about": "In r²SCAN, after the kick of 3.322 eV. The rise, the kinetic energy and the pull are along the normal, for the centre of mass of the kicked atoms with any ligands that hung on them, less any that have broken away. Their moment is that within the PAW spheres, which hold only part of it.", "columns": ["fs", "rise_Å", "kinetic_energy_eV", "the_cell's_potential_energy_eV", "pull_back_eV_per_Å", "moment_μB"], "rows": [[2.26, 0.53, 2.29, 1.03, 2.7, 0.0], [5.28, 1.05, 0.99, 2.31, 2.19, 0.0], [9.81, 1.56, 0.45, 2.83, 0.68, 0.33], [16.26, 2.06, 0.22, 3.04, 0.27, 0.36], [24.59, 2.54, 0.14, 3.13, 0.1, 0.38]], "hardest_pull_eV_per_Å": 2.7, "at_a_rise_of_Å": 0.53, "as_H_comes_clear": {"angle_from_the_normal_deg": 29, "kinetic_energy_of_its_sideways_motion_eV": 0.04, "kinetic_energy_of_the_slab_eV": 0.02, "largest_move_of_an_atom_of_the_slab_Å": 0.05}}, "least_energy_of_a_particle_that_could_give_the_kick": {"about": "By the kinematics of one elastic head-on collision, from the r²SCAN threshold. They hold only for one direct hit from behind the atom, as by an electron that has crossed a thin foil, and aren't thresholds for a plasma's ions.", "an_ion_eV": {"He": 5.03, "Ne": 17.9, "Ar": 33.7, "Kr": 68.9, "Xe": 107.0}, "an_electron_keV": 1.49}, "tests_of_the_method": {"The frozen removal energy in r²SCAN on a Γ-centred 3×3 mesh": {"eV": 3.17, "difference_eV": 0.0, "difference_%": 0.0}}, "structure": {"about": "In Å, with atoms counted from 0.", "cell": [[11.067, 0.0, 0.0], [0.0, 11.067, 0.0], [0.0, 0.0, 26.4]], "symbols": ["Si", "Si", "Ge", "Si", "Ge", "Si", "Ge", "Ge", "Ge", "Si", "Ge", "Si", "Si", "Si", "Ge", "Ge", "H", "H", "H", "H", "H", "H", "H", "H", "H", "H", "H", "H", "H", "H", "H", "H", "Si", "Ge", "Ge", "Si", "Ge", "Si", "Si", "Ge", "Si", "Ge", "Si", "Ge", "Si", "Ge", "Ge", "Si", "Si", "Si", "Ge", "Si", "Ge", "Ge", "Si", "Si", "Ge", "Si", "Si", "Ge", "Si", "Ge", "Si", "Ge", "H", "H", "H", "H", "H", "Cl", "H", "Ge", "Si", "Ge", "Ge", "Ge", "Si", "Ge", "Si", "H", "H", "Cl", "H", "Cl", "H", "H"], "positions": [[8.3, 5.533, 2.959], [0.0, 8.3, 2.959], [8.3, 0.0, 2.959], [0.0, 2.767, 2.959], [2.767, 5.533, 2.959], [5.533, 8.3, 2.959], [2.767, 0.0, 2.959], [5.533, 2.767, 2.959], [9.683, 4.15, 4.343], [1.383, 6.917, 4.343], [9.683, 9.683, 4.343], [1.383, 1.383, 4.343], [4.15, 4.15, 4.343], [6.917, 6.917, 4.343], [4.15, 9.683, 4.343], [6.917, 1.383, 4.343], [7.483, 4.721, 2.046], [9.133, 6.326, 2.044], [0.831, 9.102, 2.049], [10.237, 7.505, 2.044], [7.467, 10.225, 2.018], [9.121, 0.841, 2.006], [10.257, 1.954, 2.036], [0.807, 3.582, 2.037], [3.584, 6.371, 2.0], [1.93, 4.685, 2.029], [6.342, 9.119, 2.042], [4.724, 7.488, 2.036], [1.928, 10.234, 2.017], [3.598, 0.842, 2.015], [6.372, 3.599, 2.017], [4.704, 1.916, 2.021], [0.038, 5.515, 5.699], [2.72, 8.327, 5.742], [11.09, 0.007, 5.761], [2.747, 2.8, 5.67], [5.575, 5.503, 5.724], [8.257, 8.284, 5.69], [5.543, 11.065, 5.718], [8.289, 2.771, 5.793], [1.376, 4.122, 7.072], [4.192, 6.956, 7.09], [1.391, 9.708, 7.18], [4.148, 1.411, 7.05], [6.928, 4.163, 7.194], [9.631, 6.863, 7.03], [6.903, 9.671, 7.133], [9.689, 1.374, 7.112], [5.505, 8.312, 8.552], [2.798, 11.129, 8.464], [5.528, 2.77, 8.566], [8.286, 5.546, 8.525], [11.005, 8.247, 8.454], [8.367, 11.058, 8.547], [6.9, 6.928, 9.86], [4.044, 9.681, 9.828], [7.008, 1.43, 9.97], [9.75, 9.65, 9.906], [1.354, 1.362, 9.82], [8.327, 8.273, 11.24], [2.656, 2.583, 13.334], [2.227, 8.838, 11.127], [0.494, 10.595, 11.07], [2.191, 3.241, 11.113], [2.632, 8.524, 12.582], [6.191, 0.577, 10.952], [6.197, 4.992, 12.306], [7.89, 3.458, 12.467], [9.19, 7.33, 12.107], [3.667, 0.799, 13.34], [4.87, 10.454, 10.784], [2.771, 5.563, 8.438], [0.003, 2.708, 8.407], [4.118, 4.213, 9.945], [9.778, 4.152, 9.828], [1.36, 6.904, 9.924], [5.449, 5.712, 11.246], [8.559, 2.696, 11.312], [11.567, 5.035, 11.13], [9.565, 1.696, 11.921], [0.162, 10.955, 12.475], [0.94, 2.33, 14.418], [4.538, 6.687, 11.907], [3.81, 3.96, 14.312], [11.164, 5.319, 12.536], [7.474, 9.132, 12.194]], "held_atoms": [0, 1, 2, 3, 4, 5, 6, 7, 8, 9, 10, 11, 12, 13, 14, 15, 16, 17, 18, 19, 20, 21, 22, 23, 24, 25, 26, 27, 28, 29, 30, 31], "kicked_atoms": [64], "direction_of_the_kick": [0, 0, 1], "moves_of_over_0.2_Å_by_the_end_of_the_trial_at_3.322_eV": {"H 64": [-0.6, 0.44, 2.85]}}, "run_times": ["r²SCAN relaxation in VASP (86 atoms): 585 s on 32 vCPUs (AMD EPYC).", "single point in VASP (r²SCAN), 6 runs (85 to 86 atoms): 98 to 615 s each on 32 vCPUs (AMD EPYC, Intel Xeon).", "single points of a free atom or molecule in VASP, in several spin states (r²SCAN) (1 atoms): 19 s on 16 vCPUs (Intel Xeon).", "a leg of a r²SCAN trajectory in VASP, 3 runs (86 atoms): 2,933 to 3,361 s each on 32 vCPUs (AMD EPYC).", "single points in VASP (r²SCAN, r²SCAN+rVV10, PBEsol, RPBE), 2 runs (85 to 86 atoms): 276 to 377 s each on 32 vCPUs (AMD EPYC, Intel Xeon).", "single points of a free atom or molecule in VASP, in several spin states (r²SCAN, r²SCAN+rVV10, PBEsol, RPBE) (1 atoms): 44 s on 16 vCPUs (Intel Xeon).", "r²SCAN single point in VASP, with Bader's charges by critic2 (86 atoms): 122 s on 32 vCPUs (AMD EPYC).", "single points in VASP (r²SCAN, HSE06), 2 runs (85 to 86 atoms): 815 to 1,664 s each on 32 vCPUs (AMD EPYC).", "single points of a free atom or molecule in VASP, in several spin states (r²SCAN, HSE06) (1 atoms): 64 s on 16 vCPUs (AMD EPYC)."]}